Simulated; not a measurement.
{"formula": "Er2S3", "space_group": "P2_1/m", "property": "relaxed structure and ground state", "method": {"name": "revPBE+D3", "program": "our DFT code", "in_general": "The crystal is relaxed with density functional theory in our DFT code, a plane-wave PAW code, using revPBE+D3, with spin. That is revPBE, a GGA functional, with the D3(BJ) correction for dispersion forces. DFT starts from a learned potential's guess (PET-MAD or PET-OMat) where that lies near the starting structure, and from the starting structure too where the guess goes far. A few collinear magnetic orders are tried wherever a moment survives, and the relaxation keeps the starting symmetry unless such an order lowers it. All this is at 0 K, for perfectly ordered crystals, without zero-point energy, spin–orbit coupling or a Hubbard U.", "caveats": ["Holding 4f in the core can leave false steps in formation energy against La and Lu, which keep it in the valence. We haven't measured them in revPBE+D3. A frozen 4f shell overstates the lanthanides' contraction. In our r²SCAN tests against measured cells, insulators' volumes were typically 2% too large with Pr or Nd and 1 to 2% too small with Dy to Tm, against 0.5% too large with Y, La or Lu.", "Our PAW files hold the 4f electrons of Er in the core, as those of a trivalent ion, so its 4f moments and levels are left out unless a method treats that shell by name."]}, "notes": ["Er is calculated as trivalent, with its 4f electrons held in the core, so their moment and levels are left out. Its PAW file is pslibrary's, regenerated by Quantum ESPRESSO 7.5's atomic code with an added f projector that was set by agreement with VASP.", "Holding 4f in the core can leave false steps in formation energy against La and Lu, which keep it in the valence. We haven't measured them in revPBE+D3. A frozen 4f shell overstates the lanthanides' contraction. In our r²SCAN tests against measured cells, insulators' volumes were typically 2% too large with Pr or Nd and 1 to 2% too small with Dy to Tm, against 0.5% too large with Y, La or Lu."], "values": {"volume_Å3_per_atom": 22.34, "density_g_per_cm3": 6.4, "formation_energy_eV_per_atom": -2.198, "band_gap_eV": 1.41, "least_direct_gap_eV": 1.41, "magnetic_order_without_4f_moments": "none"}, "structure": {"cell": {"a": 10.008, "b": 3.919, "c": 17.286, "beta": 98.7}, "sites": [["Er", "2e", 0.0152, 0.25, 0.102], ["Er", "2e", 0.3106, 0.25, 0.4782], ["Er", "2e", 0.312, 0.25, 0.779], ["Er", "2e", 0.3759, 0.25, 0.0698], ["Er", "2e", 0.6698, 0.25, 0.7192], ["Er", "2e", 0.9495, 0.25, 0.3844], ["S", "2e", 0.1338, 0.25, 0.9674], ["S", "2e", 0.1772, 0.25, 0.3153], ["S", "2e", 0.2357, 0.25, 0.6259], ["S", "2e", 0.4446, 0.25, 0.9245], ["S", "2e", 0.4942, 0.25, 0.2331], ["S", "2e", 0.5461, 0.25, 0.5769], ["S", "2e", 0.7874, 0.25, 0.8699], ["S", "2e", 0.8647, 0.25, 0.2188], ["S", "2e", 0.8859, 0.25, 0.5339]], "relaxed_in": "revPBE+D3", "starting_structure": "a measured one from the Crystallography Open Database", "before_relaxation": {"space_group": "P2_1/m", "cell": {"a": 10.072, "b": 3.976, "c": 17.389, "beta": 98.66}, "sites": [["Er", "2e", 0.0132, 0.25, 0.1014], ["Er", "2e", 0.311, 0.25, 0.4794], ["Er", "2e", 0.313, 0.25, 0.7796], ["Er", "2e", 0.3755, 0.25, 0.07], ["Er", "2e", 0.6705, 0.25, 0.7188], ["Er", "2e", 0.9508, 0.25, 0.3849], ["S", "2e", 0.1331, 0.25, 0.9685], ["S", "2e", 0.1795, 0.25, 0.3171], ["S", "2e", 0.2321, 0.25, 0.6269], ["S", "2e", 0.4474, 0.25, 0.9244], ["S", "2e", 0.4925, 0.25, 0.2323], ["S", "2e", 0.5481, 0.25, 0.5762], ["S", "2e", 0.7892, 0.25, 0.8688], ["S", "2e", 0.863, 0.25, 0.2176], ["S", "2e", 0.8847, 0.25, 0.5335]]}}, "measured": ["Measured at an unlisted temperature: a = 10.072 Å, b = 3.976 Å, c = 17.389 Å and β = 98.66° (Journal of Alloys and Compounds 323, 91, 2001; COD 1526828). The relaxed volume is 2.6% smaller. In the measured cell, the relaxed fractional coordinates put every atom within 0.05 Å of its measured place."], "notes_on_the_results": {"notes": ["Relaxed Er₂S₃: space group P2_1/m, 30 atoms in the primitive cell, 22.34 Å³ per atom, 6.40 g/cm³", "Neighbours: Er1 and Er3 have 6 S at 2.64 to 2.79 Å [ErS₆ octahedron, angles 76 to 109°]. Er2, Er4 and Er6 have 7 S at 2.65 to 2.93 Å. Er5 has 6 S at 2.58 to 2.76 Å [ErS₆ octahedron, angles 84 to 97°]. S1, S2, S3 and S8 have 4 Er at 2.61 to 2.93 Å. S4 and S6 have 4 Er at 2.58 to 2.70 Å. S5, S7 and S9 have 5 Er at 2.69 to 2.89 Å. The shortest Er–Er distance is 3.73 Å.", "Formation energy: −2.198 eV per atom, from hcp Er (space group P6_3/mmc) and orthorhombic S₈ (space group Fddd).", "Magnetism: no moments survive from a start with parallel spins. Er's 4f moment is left out, since its 4f electrons are held in the core.", "Band gap (revPBE+D3): 1.41 eV, direct, at Γ."]}, "run_times": {"this_calculation": ["The learned potential PET-OMat, first guess at the structure, which DFT may not use (30 atoms): 8 s on 4 vCPUs (Intel Xeon).", "Our DFT code, revPBE+D3 single point (30 atoms, 16 k-points, spin-polarised): 46 s on 4 vCPUs (AMD EPYC).", "Our DFT code, revPBE+D3 single point (30 atoms, 60 k-points): 16 s on 16 vCPUs (AMD EPYC).", "Our DFT code, revPBE+D3 relaxation (30 atoms, 16 k-points, 7 steps): 57 s on 16 vCPUs (Intel Xeon).", "Our DFT code, revPBE+D3 single point with band energies (30 atoms, 16 k-points, bands at 52 k-points): 20 s on 16 vCPUs (AMD EPYC).", "Our DFT code, revPBE+D3 single point with band energies (30 atoms, 16 k-points, bands at 5 k-points): 24 s on 4 vCPUs (AMD EPYC).", "s-dftd3, D3 dispersion energies at several volumes (30 atoms): 1 s on 4 vCPUs (Intel Xeon).", "Together these used 30 vCPU-minutes."]}}